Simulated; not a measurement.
{"formula": "Ca", "space_group": "Fm-3m", "property": "relaxed structure and ground state", "method": {"name": "revPBE+D3", "program": "dft", "in_general": "The crystal is relaxed with density functional theory in a plane-wave PAW code, using revPBE+D3, with spin. That is revPBE, a GGA functional, with the D3(BJ) correction for dispersion forces. DFT starts from a learned potential's guess (PET-MAD or PET-OMat) where that lies near the starting structure, and from the starting structure too where the guess goes far. A few collinear magnetic orders are tried wherever a moment survives, and the relaxation keeps the starting symmetry unless such an order lowers it. All this is at 0 K, for perfectly ordered crystals, without zero-point energy, spin–orbit coupling or a Hubbard U."}, "structure": {"cell": {"a": 5.438}, "sites": [["Ca", "4a", 0, 0, 0]], "relaxed_in": "revPBE+D3", "starting_structure": "a measured one from the Crystallography Open Database", "before_relaxation": {"space_group": "Fm-3m", "cell": {"a": 5.588}, "sites": [["Ca", "4a", 0, 0, 0]]}}, "values": {"volume_Å3_per_atom": 40.21, "density_g_per_cm3": 1.66, "formation_energy_eV_per_atom": 0.0, "band_gap_eV": 0.0, "magnetic_order": "none"}, "measured": ["Measured at 299 K: a = 5.588 Å (Bernstein and Smith, Acta Crystallographica, 1959; COD 9011033). The relaxed volume is 7.8% smaller."], "notes_on_the_results": {"notes": ["Relaxed Ca: space group Fm-3m, 1 atom in the primitive cell, 40.21 Å³ per atom, 1.66 g/cm³", "Neighbours: Ca has 12 Ca at 3.85 Å [cuboctahedron].", "Formation energy: 0.000 eV per atom, from fcc Ca (space group Fm-3m).", "Magnetism: no moments survive from a start with parallel spins. The first, coarse run had moments, which died in the relaxation.", "Band gap (revPBE+D3): none, so it is a metal. The density of states at the Fermi level, averaged over about 0.1 eV, is 1.45 per eV per atom."]}, "run_times": {"this_calculation": ["revPBE+D3 single point (1 atom, 6×6×6 k-mesh, spin-polarised): 1 s on 4 vCPUs (AMD EPYC).", "revPBE+D3 relaxation, 3 runs (1 atom): from 2 s (17×17×17 k-mesh, 3 steps) to 6 s (13×13×13 k-mesh, spin-polarised, 5 steps) on 4 vCPUs (AMD EPYC), summing to 14 s.", "revPBE+D3 single point with band energies (1 atom, 10×10×10 k-mesh, bands at 177 k-points): 1 s on 4 vCPUs (AMD EPYC).", "s-dftd3, D3 dispersion energies at several volumes (1 atom): 1 s on 4 vCPUs (Intel Xeon).", "Together these used 68 vCPU-seconds."]}}